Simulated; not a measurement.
{"defect": "a vacancy of O", "passivant": "NH", "place": "2.0 Å into the amorphous HfO₂ from interface 1, monolayer WSe₂ under amorphous HfO₂", "stack": "amorphous HfO₂ on monolayer WSe₂", "series": ["the passivants of one O vacancy (at O132, a vacancy of O) in a stack of amorphous HfO₂ on monolayer WSe₂, by the passivant"], "model": "The clean cell has 210 atoms and is 13.2 × 11.4 Å in the plane. It repeats 6 Å of monolayer WSe₂ and 14 Å of amorphous HfO₂, with no vacuum. The periodic stack alternates unstrained monolayer WSe₂ with amorphous HfO₂, whose outermost O atoms are 12 Å apart, across van der Waals gaps. Two Se atoms have weak bonds, of 3.2 and 3.3 Å, to exposed Hf. The oxide's faces have 2.7 hydroxyl groups per nm². The oxide was melted and quenched alone, between flat walls, on the learned potential NEP89, and then annealed on the learned potential PET-MAD, while a restraint kept the film from polarising along the normal. This one was chosen from 8 that r²SCAN+rVV10 relaxed, by their energies, gaps, built-in fields and odd coordinations. r²SCAN+rVV10 aged it by keeping whichever of 126 local disturbances lowered it, and relaxed its atoms and its period. It is one model of many possible local structures.", "method": "Plane-wave PAW DFT in our DFT code, with waves that fade out about a cutoff of 510 eV and end at 561, the one k-point (¼, ¼, ¼) and 0.01 eV of Gaussian smearing. The meta-GGA r²SCAN and the screened hybrid HSE06 each relaxed all the atoms, at a fixed lattice. In this stack r²SCAN has rVV10 and HSE06 has D3(BJ), and the others have no dispersion. In the model that corrects for periodic images, the sheet has its bulk crystal's permittivities over one layer's spacing, and a further 0.6 Å of vacuum, with smoothed edges, parts it from the insulator on each side. That width was fitted to the far atoms' potentials in 58 charged states of such stacks with glasses, and in five with h-BN. The learned potential PET-MAD, which knows no charge, relaxed 36 starts of the bare defect and 84 with the passivant, and proposed their forms. Rough neutral single points, and then the relaxed states' orbitals, suggested which charges could be stable with the Fermi level between about -1.6 and 3.2 eV on HSE06's scale below. No charge past ±4 was tried, nor past ±2 in a cell that differs from the clean one only by an O atom or an added H. This case is an exception, as its search went on to +6. r²SCAN relaxed the likeliest forms, and any that were built by rule, with the charge +2, +1 or 0 when bare and +6, +5, +4, +3, +2, +1, 0, −1 or −2 with the passivant. In each charge that the bare defect or the passivated one held, it also relaxed any new form among the lowest two that another learned potential found from those forms and 32 or more distortions. For the bare and the passivated defect that search had two rounds, whose starts and forms are counted together, repeats included. The second had more and other distortions, and handed up to twice as many forms to r²SCAN. There were also starts with the guest bonded to nearby O atoms, as nitrite, sulfite or selenite, and with any H of its own as a proton beside it. In the end, in the model of the images, one Gaussian and its dipole were replaced, unless that gave a lower energy, by three Gaussian charges of either sign, at the defect's centre and 4 Å above and below it, which add up to its own and are fitted to the far atoms' potential. The forms were then ranked again. HSE06 relaxed the lowest of them, and further starts. Each charge's lowest state was then solved again with a free spin and a search for lower electronic states. A charge counts only if it stays at the defect, and its periodic images are removed by this study's own solution of Komsa and Pasquarello's model for layered dielectrics. The single points are only of the charges that HSE06 holds. So small a cell can't show a shallow level. A layer's band edges are calculated apart, in the same functional on a k-mesh, and lined up by the potential at its inner atoms. They are the bulk material's, and lack a thin layer's confinement, though a monolayer's are those of the lone sheet. A crystal's have r²SCAN's shift from spin–orbit coupling, which nothing else has, and a glass's lie in the tails of its bands. No energy has vibrations or temperature.", "known_errors": "Against 10 measured activation energies of H₂'s reaction with dangling bonds and of the H's loss, with zero-point terms, HSE06 was 0.35 eV off on average (16% of their size). That missed our marks, but beat predicting no change between like cases. The others' mean misses were: HISS 0.36 eV (17%), r²SCAN 0.39 eV (18%). At the Si and Ge of a channel, its barriers counted from H₂ in the gas were on average 0.33 eV too low (21%), and its energies to free an H atom 0.48 eV too high (18%). Some of the measured barriers count from H₂ dissolved in the oxide, which could move that first error by 0.1 eV (6%) either way. Those are all in Si, SiGe, SiC or SiO₂, and no other material's, passivant's or step's energy was checked. r²SCAN's anharmonic X–H stretches were on average 2.6% from 12 measured ones, some of them on free surfaces. That failed our check, as it did no better between like cases than predicting no change. Against 10 measured levels of dangling bonds at Si and SiC under SiO₂, HSE06 was 0.58 eV off on average (28% of the gap). That failed our check, as it did no better between like cases than predicting no change. On Si its +1/0 levels were on average 0.31 eV too low (28%), and its 0/−1 levels 0.13 eV too high (12%). On SiC those of a C adatom over a second-layer C, which may not be the measured centre, were 2.01 eV too high (62%). Against 46 measured levels of main-group defects in bulk crystals, placed in the middle of such stacks' channels, HSE06 gave a value for 43, and was 0.13 eV off on average (7% of the gap). That missed our marks, but beat predicting no change between like cases. Against 24 measured levels of transition metals placed likewise, HSE06 was 0.18 eV off on average (13% of the gap). That passed our check. Against 9 measured levels in insulators, which are less surely assigned, HSE06 gave a value for 7, and was 0.54 eV off on average (8% of the insulator's calculated gap), mostly too low. That missed our marks, but beat predicting no change between like cases. Against 36 measured valence offsets at insulators, HSE06 was 0.73 eV off on average (36% of their size), mostly too low. That missed our marks, but beat predicting no change between like cases. HSE06's isotropic hyperfine couplings were a median of 22% from 9 measured ones. That missed our marks, but beat predicting no change between like cases. A 4×4 k-mesh moved r²SCAN's formation energies of seven defects by up to 0.03 eV (about 1%) in a stack on Si that is 12 Å wide, and a Si vacancy's by 0.18 eV (about 5%) in one of 11 Å. The search for forms had one round unless the method says two, and it can miss a lower one, above all in a glass. After one round, a harder search put some charge over 0.1 eV lower in r²SCAN in 18 of 70 random defects, by 0.55 eV on average (19% of those formation energies) and up to 1.3. After two, a third round did so in 8 of 50 others, by 0.47 eV on average (23% of those formation energies) and up to 1.0. A state with fewer than two unpaired electrons had our DFT code's light search for lower electronic states, and its standard one lowered none of 180 such states. In 139 defects, VASP's r²SCAN levels on the same structures differed by 0.02 eV on average (0.8% of the first layer's HSE06 gap). In 73 cases drawn at random, a wider search from another seed found a passivated form over 0.1 eV lower in r²SCAN for 21, by up to 3.44 eV (74% of its binding energy). In 69 cases, VASP's r²SCAN binding energy on the same structures differed by 0.03 eV on average (0.5%).", "notes": ["In HSE06's charge +4 the group has come apart, as H212 has left it.", "In HSE06's charge +3 the group has come apart, as H212 has left it.", "In HSE06's charge +2 the group has come apart, as H212 has left it.", "In HSE06's charge −1 the group has come apart, as H212 has left it.", "In HSE06's charge −2 the group has come apart, as H212 has left it.", "In HSE06's charge +4 and +3 the passivated vacancy has moved or spread, by the test that the bare one has. Such a charge's energies and levels include that rearrangement.", "At a level outside the gap of monolayer WSe₂, one of the two charges would in time give its carrier to those bands. It stays at the defect here, since this thin cell's gap is wider or its own atoms hold it.", "Bare: In HSE06's charge +2 a neighbouring O has moved into the vacant site and left its own, which makes another defect. So a level between such a charge and another joins two different defects.", "Bare: In HSE06 these atoms have left their sites in the clean stack, by up to 1.5 Å: in charge +2, O162. The energies and levels of such a charge include that rearrangement.", "Bare: No vacancy was annealed. An ionic glass can close up around an ionised one, so charge +2 may reach lower forms, which would raise its levels. In two bulk cells of amorphous IGZO, anneals gained 0.5 to 0.9 eV, though much of that may have been the glass's own ageing.", "Bare: The defect may have further levels in its own layer's wider gap, since a charge whose orbital lies in the bands of monolayer WSe₂ can't be kept on it here.", "With the passivant: In HSE06 these atoms have left their sites in the clean stack, by up to 2.2 Å: in charge +4, O110 and O157; in charge +3 and +2, O110. The energies and levels of such a charge include that rearrangement.", "With the passivant: The starts as nitrite, in charge +6, lay too high to count or didn't keep that charge at the defect, in HSE06 too.", "With the passivant: The defect may have further levels in its own layer's wider gap, since a charge whose orbital lies in the bands of monolayer WSe₂ can't be kept on it here.", "With the passivant: A level within about 1 eV of an edge of amorphous HfO₂ may be that of a carrier which the glass traps by itself, beside the defect.", "With the passivant: In charge +4 it lies 0.5 Å into the amorphous HfO₂ from interface 1, monolayer WSe₂ under amorphous HfO₂.", "With the passivant: In charge +3 it lies 1.0 Å into the amorphous HfO₂ from interface 1, monolayer WSe₂ under amorphous HfO₂."], "conventions": "Edges, levels and orbitals count from each functional's own valence edge of monolayer WSe₂, where that layer comes nearest to the bare defect. A built-in field makes that edge vary with depth, which moves any energy that changes the charge. A binding energy is what it takes to remove the passivant, and a reaction energy is negative where passivation gives energy off. An energy at an edge or at mid-gap has the Fermi level there in monolayer WSe₂, and each defect in its lowest held charge. Atoms keep their numbers in the clean stack, added ones follow those, and z runs across the layers. Each near atom is at its periodic image nearest the defect, so a bond may cross the cell's edge. An IAO charge is an atom's charge in our DFT code's intrinsic atomic orbitals.", "band_edges_eV": {"HSE06": {"monolayer WSe₂": {"valence": 0.0, "conduction": 1.75}, "amorphous HfO₂": {"valence": -2.36, "conduction": 3.2}}, "HISS": {"monolayer WSe₂": {"valence": 0.0, "conduction": 1.82}, "amorphous HfO₂": {"valence": -2.89, "conduction": 3.46}}, "TASK": {"monolayer WSe₂": {"valence": 0.0, "conduction": 1.49}, "amorphous HfO₂": {"valence": -1.87, "conduction": 3.45}}, "r²SCAN": {"monolayer WSe₂": {"valence": 0.0, "conduction": 1.41}, "amorphous HfO₂": {"valence": -1.81, "conduction": 2.61}}}, "binding_energy_eV": {"against a free NH radical": {"with both in charge +2": {"r²SCAN": 2.96}, "with both in charge 0": {"HSE06": 7.51, "HISS": 7.31, "r²SCAN": 7.5}, "at the valence edge": {"HSE06": 3.83, "HISS": 3.44, "r²SCAN": 4.47}, "at mid-gap": {"HSE06": 5.58, "HISS": 5.25, "r²SCAN": 5.88}, "at the conduction edge": {"HSE06": 7.33, "HISS": 7.07, "r²SCAN": 7.29}}}, "effect on the gap of monolayer WSe₂": {"bare, it has the charge +2 across the gap, as a fixed charge or an ionised donor; with the passivant, it is neutral across the gap": ["HSE06", "HISS", "TASK", "r²SCAN"]}, "lowest_held_charges_as_the_Fermi_level_rises_through_that_gap": {"bare": {"HSE06": ["+2"], "HISS": ["+2"], "TASK": ["+2"], "r²SCAN": ["+2"]}, "passivated": {"HSE06": ["0"], "HISS": ["0"], "TASK": ["0"], "r²SCAN": ["0"]}}, "charge_transition_levels_eV": {"bare": {"+2/0": {"HSE06": 1.84, "HISS": 1.94, "TASK": 2.02, "r²SCAN": 1.52}, "+1/0, which are never the lowest together in HSE06": {"HSE06": 1.6, "HISS": 1.72, "TASK": 1.74, "r²SCAN": 1.39}}, "passivated": {"+4/+3": {"HSE06": -1.38, "HISS": -1.58, "TASK": -1.21, "r²SCAN": -1.48}, "+3/+2, which are never the lowest together in HSE06": {"HSE06": -0.17, "HISS": -0.04, "TASK": -0.35, "r²SCAN": -0.42}, "+3/0": {"HSE06": -0.34, "HISS": -0.31, "TASK": -0.59, "r²SCAN": -0.64}, "+2/0, which are never the lowest together in HSE06": {"HSE06": -0.42, "HISS": -0.44, "TASK": -0.71, "r²SCAN": -0.76}, "0/−1, which are never the lowest together in HSE06": {"HSE06": 4.32, "HISS": 4.58, "TASK": 4.17, "r²SCAN": 3.8}, "0/−2": {"HSE06": 2.16, "r²SCAN": 1.83}, "−1/−2, which are never the lowest together in HSE06": {"HSE06": 0.0, "HISS": -0.01, "TASK": -0.21, "r²SCAN": -0.14}}}, "agreement_of_the_functionals": {"spread_of_the_binding_energy_at_mid-gap": "0.63 eV, or 11% of HSE06's binding energy", "all_give_the_reaction_with_the_elements_one_sign": true}, "bare_at_mid-gap_in_HSE06": [{"charge": "+2", "net_spin_moment_mu_B": 0, "atoms": [{"atom": "Hf94", "bonds_angstrom": {"O185": 1.943, "O150": 1.953, "O136": 1.978, "O128": 2.02, "Se7": 3.169}, "iao_charge": 1.5, "iao_charge_in_the_clean_stack": 1.53}, {"atom": "Hf73", "bonds_angstrom": {"O185": 1.991, "O193": 2.036, "O197": 2.049, "O173": 2.064, "O157": 2.073, "O162": 2.434}, "iao_charge": 1.52, "iao_charge_in_the_clean_stack": 1.49}, {"atom": "Hf87", "bonds_angstrom": {"O107": 1.928, "O110": 2.066, "O176": 2.104, "O161": 2.182, "O197": 2.205, "O157": 2.263}, "iao_charge": 1.54, "iao_charge_in_the_clean_stack": 1.54}, {"atom": "Hf51", "bonds_angstrom": {"O195": 1.921, "O174": 2.068, "O189": 2.076, "O106": 2.121, "O140": 2.278, "O139": 2.336, "O126": 2.511}, "iao_charge": 1.57, "iao_charge_in_the_clean_stack": 1.57}, {"atom": "O122", "bonds_angstrom": {"Hf68": 1.944, "Hf86": 1.951}, "bond_angles_degrees": [111.3], "iao_charge_in_the_clean_stack": -0.77}, {"atom": "Hf62", "bonds_angstrom": {"O112": 1.979, "O166": 1.983, "O183": 2.052, "O138": 2.085, "O199": 2.152}, "iao_charge": 1.62, "iao_charge_in_the_clean_stack": 1.61}, {"atom": "O178", "bonds_angstrom": {"Hf67": 2.109, "Hf95": 2.156, "Hf65": 2.177}, "bond_angles_degrees": [93.1, 93.5, 136.5], "iao_charge": -0.82, "iao_charge_in_the_clean_stack": -0.86}, {"atom": "Hf64", "bonds_angstrom": {"O162": 1.99, "O188": 2.115, "O141": 2.121, "O159": 2.18, "O193": 2.182, "O194": 2.27}, "iao_charge": 1.65, "iao_charge_in_the_clean_stack": 1.61}], "distances_across_the_defect_angstrom": {"Hf73–Hf87": 3.23, "Hf94–Hf73": 3.52, "Hf94–Hf87": 4.57}, "new_bonds_angstrom": {"Hf64–O194": 2.27, "Hf72–O199": 2.59, "Hf73–O162": 2.43, "Hf91–O163": 2.54}, "broken_bonds_angstrom": {"Hf51–O122": 3.51, "Hf62–O178": 3.16, "Hf64–O101": 2.84, "Hf64–O109": 2.98, "Hf65–O183": 2.93, "Hf68–O185": 4.14, "Hf80–O194": 3.69, "Hf86–O162": 3.92}, "largest_move_of_a_host_atom_angstrom": {"within 5 Å": 1.83, "beyond": 0.98}, "included_correction_for_periodic_images_eV": 0.18}], "passivated_in_HSE06": [{"charge": "+4", "net_spin_moment_mu_B": 0, "atoms": [{"atom": "N211", "bonds_angstrom": {"O197": 1.408, "Se18": 2.057, "Hf94": 2.476}, "bond_angles_degrees": [108.9, 110.0, 125.7], "iao_charge": -0.45}, {"atom": "H212", "bonds_angstrom": {"O107": 0.978}, "iao_charge": 0.36}, {"atom": "Hf51", "bonds_angstrom": {"O195": 1.932, "O106": 2.107, "O174": 2.174, "O189": 2.175, "O140": 2.304, "O126": 2.311, "O139": 2.377}, "iao_charge": 1.61, "iao_charge_in_the_clean_stack": 1.57}, {"atom": "O122", "bonds_angstrom": {"Hf68": 1.949, "Hf86": 1.976}, "bond_angles_degrees": [101.8], "iao_charge_in_the_clean_stack": -0.77}, {"atom": "Hf53", "bonds_angstrom": {"O133": 1.981, "O120": 2.042, "O167": 2.09, "O134": 2.111, "O142": 2.124, "O161": 2.281}, "iao_charge": 1.55, "iao_charge_in_the_clean_stack": 1.57}, {"atom": "O110", "bonds_angstrom": {"Hf87": 2.099, "Hf72": 2.124, "Hf73": 2.198}, "bond_angles_degrees": [92.6, 125.5, 141.7], "iao_charge": -0.82, "iao_charge_in_the_clean_stack": -0.77}, {"atom": "Hf54", "bonds_angstrom": {"O114": 1.968, "O191": 2.089, "O164": 2.098, "O127": 2.106, "O177": 2.156, "O102": 2.279}, "iao_charge": 1.56, "iao_charge_in_the_clean_stack": 1.52}, {"atom": "O148", "bonds_angstrom": {"Hf75": 2.031, "Hf66": 2.082, "Hf92": 2.16}, "bond_angles_degrees": [95.6, 113.3, 147.5], "iao_charge": -0.78, "iao_charge_in_the_clean_stack": -0.78}], "new_bonds_angstrom": {"Se18–N211": 2.06, "Hf49–O130": 2.4, "Hf59–O190": 2.32, "Hf72–O199": 2.23, "Hf73–O110": 2.2, "Hf94–O157": 2.19, "Hf94–N211": 2.48, "O107–H212": 0.98, "O197–N211": 1.41}, "broken_bonds_angstrom": {"Hf51–O122": 3.07, "Hf53–O110": 4.19, "Hf54–O148": 2.91, "Hf55–O110": 4.5, "Hf59–O137": 2.86, "Hf62–O178": 3.37, "Hf72–O197": 4.56, "Hf80–O163": 2.91, "Hf84–O157": 3.88}, "largest_move_of_a_host_atom_angstrom": {"within 5 Å": 2.2, "beyond": 0.84}, "localised_orbitals": [{"eV": 0.58, "spin": "both", "filling": 0.0, "share_on_the_near_atoms": 0.53, "largest_shares": {"N211": 0.23, "Se18": 0.16, "W29": 0.1, "W17": 0.05}}], "included_correction_for_periodic_images_eV": 1.06}, {"charge": "+3", "net_spin_moment_mu_B": 1, "atoms": [{"atom": "N211", "bonds_angstrom": {"O197": 1.349, "Hf87": 2.217, "Hf94": 2.243}, "bond_angles_degrees": [69.3, 121.0, 138.0], "iao_charge": -0.34}, {"atom": "H212", "bonds_angstrom": {"O107": 0.97}, "iao_charge": 0.38}, {"atom": "Hf51", "bonds_angstrom": {"O195": 1.922, "O106": 2.105, "O174": 2.142, "O189": 2.157, "O140": 2.282, "O126": 2.309, "O139": 2.518}, "iao_charge": 1.6, "iao_charge_in_the_clean_stack": 1.57}, {"atom": "O122", "bonds_angstrom": {"Hf68": 1.957, "Hf86": 1.976}, "bond_angles_degrees": [103.6], "iao_charge_in_the_clean_stack": -0.77}, {"atom": "Hf53", "bonds_angstrom": {"O133": 1.983, "O120": 2.039, "O167": 2.093, "O134": 2.127, "O142": 2.135, "O161": 2.245}, "iao_charge": 1.55, "iao_charge_in_the_clean_stack": 1.57}, {"atom": "O110", "bonds_angstrom": {"Hf72": 1.995, "Hf87": 2.21, "Hf73": 2.276}, "bond_angles_degrees": [86.7, 125.6, 131.1], "iao_charge": -0.81, "iao_charge_in_the_clean_stack": -0.77}, {"atom": "Hf54", "bonds_angstrom": {"O114": 1.973, "O191": 2.088, "O164": 2.09, "O127": 2.103, "O177": 2.146, "O102": 2.273}, "iao_charge": 1.55, "iao_charge_in_the_clean_stack": 1.52}, {"atom": "O148", "bonds_angstrom": {"Hf75": 2.026, "Hf66": 2.074, "Hf92": 2.161}, "bond_angles_degrees": [95.8, 113.2, 149.1], "iao_charge": -0.77, "iao_charge_in_the_clean_stack": -0.78}], "new_bonds_angstrom": {"Hf49–O130": 2.41, "Hf59–O190": 2.31, "Hf72–O199": 2.26, "Hf73–O110": 2.28, "Hf87–N211": 2.22, "Hf91–O163": 2.32, "Hf94–N211": 2.24, "O107–H212": 0.97, "O197–N211": 1.35}, "broken_bonds_angstrom": {"Hf51–O122": 2.98, "Hf53–O110": 4.27, "Hf54–O148": 3.01, "Hf55–O110": 4.51, "Hf59–O137": 2.87, "Hf62–O178": 3.35, "Hf72–O197": 4.53, "Hf80–O163": 2.92, "Hf84–O157": 2.94}, "largest_move_of_a_host_atom_angstrom": {"within 5 Å": 2.13, "beyond": 0.84}, "hirshfeld_spins": {"N211": 0.63, "O197": 0.21}, "hyperfine_couplings_MHz": [{"atom": "N211", "isotope": "N-14", "isotropic": 36.2, "principal_values": [-1.6, 1.6, 108.7]}, {"atom": "O197", "isotope": "O-17", "isotropic": -30.1, "principal_values": [-105.1, 5.0, 9.7]}, {"atom": "Hf73", "isotope": "Hf-177", "isotropic": 23.8, "principal_values": [20.8, 21.1, 29.5]}, {"atom": "Hf87", "isotope": "Hf-177", "isotropic": -13.6, "principal_values": [-14.2, -13.7, -13.0]}], "localised_orbitals": [{"eV": -2.66, "spin": "up", "filling": 1.0, "share_on_the_near_atoms": 0.44, "largest_shares": {"N211": 0.22, "O197": 0.12, "Se46": 0.04, "Se47": 0.03}}, {"eV": -2.23, "spin": "down", "filling": 1.0, "share_on_the_near_atoms": 0.45, "largest_shares": {"N211": 0.2, "O197": 0.11, "Hf87": 0.04}}, {"eV": 0.84, "spin": "down", "filling": 0.0, "share_on_the_near_atoms": 0.89, "largest_shares": {"N211": 0.5, "O197": 0.17, "Hf94": 0.09}}], "included_correction_for_periodic_images_eV": 0.48}, {"charge": "+2", "net_spin_moment_mu_B": 0, "atoms": [{"atom": "N211", "bonds_angstrom": {"O197": 1.454, "Hf94": 2.102, "Hf87": 2.126}, "bond_angles_degrees": [71.2, 135.0, 146.5], "iao_charge": -0.57}, {"atom": "H212", "bonds_angstrom": {"O107": 0.969}, "iao_charge": 0.38}, {"atom": "Hf51", "bonds_angstrom": {"O195": 1.925, "O106": 2.098, "O174": 2.144, "O189": 2.168, "O140": 2.28, "O126": 2.289, "O139": 2.556}, "iao_charge": 1.6, "iao_charge_in_the_clean_stack": 1.57}, {"atom": "O122", "bonds_angstrom": {"Hf68": 1.953, "Hf86": 1.999}, "bond_angles_degrees": [101.8], "iao_charge": -0.74, "iao_charge_in_the_clean_stack": -0.77}, {"atom": "Hf53", "bonds_angstrom": {"O133": 1.99, "O120": 2.051, "O167": 2.098, "O134": 2.121, "O142": 2.124, "O161": 2.22}, "iao_charge": 1.55, "iao_charge_in_the_clean_stack": 1.57}, {"atom": "O110", "bonds_angstrom": {"Hf72": 1.932, "Hf87": 2.096, "Hf73": 2.554}, "bond_angles_degrees": [78.5, 123.3, 139.2], "iao_charge": -0.78, "iao_charge_in_the_clean_stack": -0.77}, {"atom": "Hf54", "bonds_angstrom": {"O114": 1.971, "O191": 2.091, "O164": 2.102, "O127": 2.105, "O177": 2.131, "O102": 2.256}, "iao_charge": 1.54, "iao_charge_in_the_clean_stack": 1.52}, {"atom": "O148", "bonds_angstrom": {"Hf75": 2.025, "Hf66": 2.079, "Hf92": 2.141}, "bond_angles_degrees": [97.2, 112.8, 149.7], "iao_charge": -0.77, "iao_charge_in_the_clean_stack": -0.78}], "new_bonds_angstrom": {"Hf59–O190": 2.23, "Hf72–O199": 2.31, "Hf87–N211": 2.13, "Hf91–O163": 2.33, "Hf94–N211": 2.1, "O107–H212": 0.97, "O197–N211": 1.45}, "broken_bonds_angstrom": {"Hf51–O122": 2.87, "Hf53–O110": 4.13, "Hf54–O148": 3.06, "Hf55–O110": 4.34, "Hf62–O178": 3.22, "Hf72–O197": 4.4, "Hf80–O163": 2.93}, "largest_move_of_a_host_atom_angstrom": {"within 5 Å": 1.96, "beyond": 0.69}, "localised_orbitals": [{"eV": -2.14, "spin": "both", "filling": 1.0, "share_on_the_near_atoms": 0.6, "largest_shares": {"N211": 0.27, "O197": 0.14, "Hf87": 0.05}}, {"eV": -1.5, "spin": "both", "filling": 1.0, "share_on_the_near_atoms": 0.61, "largest_shares": {"N211": 0.31, "O197": 0.14}}], "included_correction_for_periodic_images_eV": 0.19}, {"charge": "0", "net_spin_moment_mu_B": 0, "atoms": [{"atom": "N211", "bonds_angstrom": {"H212": 1.023, "Hf94": 2.191, "Hf73": 2.208, "Hf87": 2.281}, "bond_angles_degrees": [87.9, 95.6, 104.7, 108.7, 113.4, 141.7], "iao_charge": -1.01}, {"atom": "H212", "bonds_angstrom": {"N211": 1.023}, "iao_charge": 0.27}], "new_bonds_angstrom": {"Hf73–N211": 2.21, "Hf87–N211": 2.28, "Hf94–N211": 2.19, "N211–H212": 1.02}, "largest_move_of_a_host_atom_angstrom": {"within 5 Å": 0.08, "beyond": 0.03}, "included_correction_for_periodic_images_eV": 0.0, "near_atoms_angstrom": {"N211": [-0.17, 0.19, 0.44], "H212": [0.17, -0.19, -0.44], "Hf94": [-2.31, 0.62, 0.24], "Hf73": [-0.4, -1.33, 2.03], "Hf87": [1.7, 0.91, 1.53], "O185": [-2.22, -1.36, 1.16], "O197": [1.66, -1.37, 1.92], "Se18": [0.45, -0.43, -2.98], "O107": [2.79, 1.4, 0.01], "O157": [0.12, 0.35, 3.18], "O176": [0.57, 2.64, 1.79], "O136": [-2.38, 1.78, 1.85], "O150": [-2.83, 2.33, -0.57], "O193": [-0.12, -3.36, 2.02], "Hf58": [-0.93, 2.23, 3.19], "Se21": [-1.18, 2.43], "Se7": [-2.84, -0.42, -2.93], "O128": [-4.23, -0.17, 0.42], "Se33": [2.06, -2.96]}}, {"charge": "−1", "net_spin_moment_mu_B": 1, "atoms": [{"atom": "N211", "bonds_angstrom": {"Hf94": 2.042, "Hf73": 2.104, "Hf87": 2.105}, "bond_angles_degrees": [91.4, 98.6, 147.1], "iao_charge": -0.94}, {"atom": "H212", "bonds_angstrom": {"Hf74": 2.344}, "iao_charge": -0.07}, {"atom": "Hf87", "bonds_angstrom": {"O107": 1.932, "O176": 2.06, "N211": 2.105, "O110": 2.217, "O197": 2.285, "O157": 2.449}, "iao_charge": 1.47, "iao_charge_in_the_clean_stack": 1.54}, {"atom": "O161", "bonds_angstrom": {"Hf96": 2.065, "Hf53": 2.132, "Hf55": 2.172}, "bond_angles_degrees": [95.4, 132.1, 132.3], "iao_charge": -0.81, "iao_charge_in_the_clean_stack": -0.81}], "new_bonds_angstrom": {"Hf73–N211": 2.1, "Hf74–H212": 2.34, "Hf87–N211": 2.1, "Hf94–N211": 2.04}, "broken_bonds_angstrom": {"Hf87–O161": 2.85}, "largest_move_of_a_host_atom_angstrom": {"within 5 Å": 0.29, "beyond": 0.31}, "hirshfeld_spins": {"H212": 0.46, "Hf74": 0.15, "Se46": 0.13}, "hyperfine_couplings_MHz": [{"atom": "Se46", "isotope": "Se-77", "isotropic": 1089.3, "principal_values": [1042.1, 1045.4, 1180.5]}, {"atom": "H212", "isotope": "H-1", "isotropic": 993.9, "principal_values": [988.5, 991.5, 1001.7]}, {"atom": "Hf74", "isotope": "Hf-177", "isotropic": 49.8, "principal_values": [42.9, 43.5, 62.9]}, {"atom": "W48", "isotope": "W-183", "isotropic": 24.6, "principal_values": [21.7, 23.9, 28.1]}], "localised_orbitals": [{"eV": -1.54, "spin": "up", "filling": 1.0, "share_on_the_near_atoms": 0.49, "largest_shares": {"N211": 0.34}}, {"eV": -1.53, "spin": "down", "filling": 1.0, "share_on_the_near_atoms": 0.51, "largest_shares": {"N211": 0.36}}, {"eV": 1.09, "spin": "down", "filling": 0.0, "share_on_the_near_atoms": 0.68, "largest_shares": {"H212": 0.45, "Se46": 0.09}}], "included_correction_for_periodic_images_eV": 0.04}, {"charge": "−2", "net_spin_moment_mu_B": 0, "atoms": [{"atom": "N211", "bonds_angstrom": {"Hf94": 2.037, "Hf73": 2.101, "Hf87": 2.117}, "bond_angles_degrees": [91.6, 98.7, 147.6], "iao_charge": -0.93}, {"atom": "H212", "bonds_angstrom": {"Hf74": 1.866}, "iao_charge": -0.34}], "new_bonds_angstrom": {"Hf73–N211": 2.1, "Hf74–H212": 1.87, "Hf87–N211": 2.12, "Hf94–N211": 2.04}, "largest_move_of_a_host_atom_angstrom": {"within 5 Å": 0.45, "beyond": 0.39}, "localised_orbitals": [{"eV": -1.39, "spin": "both", "filling": 1.0, "share_on_the_near_atoms": 0.38, "largest_shares": {"N211": 0.27}}, {"spin": "both", "filling": 1.0, "share_on_the_near_atoms": 0.54, "largest_shares": {"N211": 0.34}}, {"eV": -0.61, "spin": "both", "filling": 1.0, "share_on_the_near_atoms": 0.37, "largest_shares": {"H212": 0.23, "W41": 0.05, "W9": 0.04, "Hf74": 0.04}}], "included_correction_for_periodic_images_eV": 0.23}], "hydrogen's_vibrations_in_r²SCAN": {"charge": "0", "stretches_with_only_that_bond's_atoms_moving_per_cm": [{"bond": "N211–H212", "length_angstrom": 1.027, "with_H": {"harmonic": 3358, "anharmonic_fundamental": 3191}, "with_D": {"harmonic": 2454, "anharmonic_fundamental": 2364}}]}, "higher_forms_with_the_passivant": {"charge 0": {"r²SCAN": [{"eV_higher": 1.56, "net_spin_moment_mu_B": 0, "new_bonds_angstrom": {"Hf73–N211": 2.06, "Hf87–N211": 2.23, "Hf94–N211": 2.03, "O185–H212": 0.97}}, {"eV_higher": 3.13, "net_spin_moment_mu_B": 0, "new_bonds_angstrom": {"Se46–H212": 1.49, "Hf73–N211": 2.12, "Hf87–N211": 2.09, "Hf91–O163": 2.35, "Hf94–N211": 2.05}, "broken_bonds_angstrom": {"Hf51–O122": 3.09, "Hf62–O178": 2.97, "Hf80–O163": 2.83, "Hf87–O161": 3.08}}]}, "charge −2": {"HSE06": [{"eV_higher": 0.07, "net_spin_moment_mu_B": 0, "new_bonds_angstrom": {"Hf74–H203": 2.36, "Hf94–N211": 2.04, "H203–H212": 0.76}, "broken_bonds_angstrom": {"O159–H203": 2.49}}]}}, "charges_tried_and_not_held_with_the_passivant": {"HSE06": {"+6": "a hole lay in the stack's own filled states, wholly or in part"}, "r²SCAN": {"+6": "a hole lay in the stack's own filled states, wholly or in part", "+5": "a hole lay in the stack's own filled states, wholly or in part", "+1": "a hole lay in the stack's own filled states, wholly or in part"}}, "run_times": ["r²SCAN relaxation in our DFT code, 11 runs (209 to 210 atoms): 117 to 1,653 s each on 16 vCPUs (AMD EPYC, AMD EPYC 9755, Intel Xeon).", "search of the defect's forms with the learned potential PET-MAD, 4 runs (209 to 211 atoms): 155 to 383 s each on 16 vCPUs (AMD EPYC, Intel Xeon).", "r²SCAN single point with a search for lower states in our DFT code, 4 runs (209 to 210 atoms): 329 to 674 s each on 32 vCPUs (AMD EPYC, Intel Xeon).", "r²SCAN rough single points on the proposed forms in our DFT code, 10 runs (209 to 211 atoms): 101 to 648 s each on 16 vCPUs (AMD EPYC, Intel Xeon, Intel Xeon 6975P-C, Intel Xeon Platinum 8259CL).", "relaxations with a learned potential, and not DFT, 12 runs (209 to 211 atoms): 3 to 19 s each on one shared H100.", "r²SCAN relaxation in our DFT code, 31 runs (209 to 211 atoms): 16 to 47 s each on one H100.", "r²SCAN single point with a search for lower states in our DFT code, 7 runs (209 to 211 atoms): 19 to 35 s each on one H100.", "HSE06 relaxation in our DFT code (210 atoms): 37 s on one H200.", "HSE06 single point with a search for lower states in our DFT code (210 atoms): 66 s on one H200.", "HSE06 relaxation in our DFT code, 12 runs (209 to 211 atoms): 25 to 60 s each on one H100.", "HSE06 single point with a search for lower states in our DFT code, 9 runs (209 to 211 atoms): 64 to 83 s each on one H100.", "HISS single point with a search for lower states in our DFT code, 9 runs (209 to 211 atoms): 83 to 117 s each on one H100.", "HISS single point with a search for lower states in our DFT code (210 atoms): 122 s on one H200.", "TASK single point with a search for lower states in our DFT code, 9 runs (209 to 211 atoms): 21 to 42 s each on one H100.", "TASK single point with a search for lower states in our DFT code (210 atoms): 364 s on 32 vCPUs (AMD EPYC).", "r²SCAN displacements of hydrogen in our DFT code (211 atoms): 721 s on 16 vCPUs (Intel Xeon 6975P-C)."]}